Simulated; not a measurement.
{"series": "Core levels after adsorption of Zr(NEtMe)4 on hydroxylated amorphous oxides", "what_changes": "the oxide", "about": "These values are gathered from the members' own records, and the series may have further members that aren't given here. A pair of members is compared in the methods that have both. The methods disagree on it if two put it in opposite orders, each by more than any stated margin, and it's otherwise too close to tell if one is within that margin. Signs are counted likewise. A percentage is null where the mean size is within the margin. Agreement between methods doesn't show that they're right.", "quantities": [{"quantity": "Zr 3d5/2 binding energy from the clean face's vacuum level, in eV", "methods_and_checks": ["Plane-wave PAW DFT in VASP 6.6.1, as the difference of total energies with and without a core hole, corrected on a surface for the hole's periodic images. Each functional takes the same structure, which r²SCAN+rVV10 in our DFT code relaxed, mostly from a learned potential's proposal. Each element's binding energies are tied to one measured line, so the functionals' agreement on their size shows little, and it's their changes between members that test them. The runs have a frozen core, and on our test molecules r²SCAN's 2p shifts of Al, Si, P and S were on average 6 to 7% larger than all-electron PySCF's, by up to 0.6 eV, and some metals' were off by as large a share or more. A small shift whose initial- and final-state parts nearly cancel can be off by a larger one. A member with unlike atoms of an element gives the sort that its note names. Unless the quantity names an element, that atom can be of another element from one member to the next, as the one that binds comes first. Outside metals each face has its own zero, its vacuum level, so a change of binding energy between faces includes that of their potentials, and spectra wouldn't show it as it stands. Members can differ in their site and coverage, and their own records have the known errors."], "members": [{"member": "amorphous Al₂O₃ with 7.2 OH per nm²", "note": "3d5/2 of Zr in Zr(NEtMe)4, bonded to 4 N, and to O of the surface; its sort is unchecked against measurements", "r²SCAN": 185.94, "HSE06": 185.97, "PBEsol": 185.6}, {"member": "amorphous SiO₂ with 4.1 OH per nm²", "note": "3d5/2 of Zr in Zr(NEtMe)4 (which has no bond to the surface), bonded to 4 N; its own record has a doubt; its sort is unchecked against measurements", "r²SCAN": 186.0, "HSE06": 186.02, "PBEsol": 185.69}], "agreement": {"margin": 0.1, "all methods": {"on_each_member's_sign": {"agree": 2, "disagree": 0}, "on_each_pair's_order": {"agree": 0, "disagree": 0, "too_close_to_tell": 1}}, "HSE06 against r²SCAN": {"on_each_member's_sign": {"agree": 2, "disagree": 0}, "on_each_pair's_order": {"agree": 0, "disagree": 0, "too_close_to_tell": 1}, "mean_difference": 0.025, "mean_absolute_difference_as_percent_of_the_mean_size": 0.0, "mean_absolute_difference_in_changes_between_members_as_percent_of_their_mean_size": null}, "PBEsol against r²SCAN": {"on_each_member's_sign": {"agree": 2, "disagree": 0}, "on_each_pair's_order": {"agree": 0, "disagree": 0, "too_close_to_tell": 1}, "mean_difference": -0.325, "mean_absolute_difference_as_percent_of_the_mean_size": 0.2, "mean_absolute_difference_in_changes_between_members_as_percent_of_their_mean_size": null}}}, {"quantity": "shift from free Zr(NEtMe)4's Zr bonded to 4 N, in eV", "methods_and_checks": ["Plane-wave PAW DFT in VASP 6.6.1, as the difference of total energies with and without a core hole, corrected on a surface for the hole's periodic images. Each functional takes the same structure, which r²SCAN+rVV10 in our DFT code relaxed, mostly from a learned potential's proposal. Each element's binding energies are tied to one measured line, so the functionals' agreement on their size shows little, and it's their changes between members that test them. The runs have a frozen core, and on our test molecules r²SCAN's 2p shifts of Al, Si, P and S were on average 6 to 7% larger than all-electron PySCF's, by up to 0.6 eV, and some metals' were off by as large a share or more. A small shift whose initial- and final-state parts nearly cancel can be off by a larger one. A member with unlike atoms of an element gives the sort that its note names. Unless the quantity names an element, that atom can be of another element from one member to the next, as the one that binds comes first. Outside metals each face has its own zero, its vacuum level, so a change of binding energy between faces includes that of their potentials, and spectra wouldn't show it as it stands. Members can differ in their site and coverage, and their own records have the known errors."], "members": [{"member": "amorphous Al₂O₃ with 7.2 OH per nm²", "note": "3d5/2 of Zr in Zr(NEtMe)4, bonded to 4 N, and to O of the surface; counted from free Zr(NEtMe)4's Zr bonded to 4 N; its sort is unchecked against measurements", "r²SCAN": 0.79, "HSE06": 0.82, "PBEsol": 0.74}, {"member": "amorphous SiO₂ with 4.1 OH per nm²", "note": "3d5/2 of Zr in Zr(NEtMe)4 (which has no bond to the surface), bonded to 4 N; counted from free Zr(NEtMe)4's Zr bonded to 4 N; its own record has a doubt; its sort is unchecked against measurements", "r²SCAN": 0.85, "HSE06": 0.87, "PBEsol": 0.82}], "agreement": {"margin": 0.1, "all methods": {"on_each_member's_sign": {"agree": 2, "disagree": 0}, "on_each_pair's_order": {"agree": 0, "disagree": 0, "too_close_to_tell": 1}}, "HSE06 against r²SCAN": {"on_each_member's_sign": {"agree": 2, "disagree": 0}, "on_each_pair's_order": {"agree": 0, "disagree": 0, "too_close_to_tell": 1}, "mean_difference": 0.025, "mean_absolute_difference_as_percent_of_the_mean_size": 3.0, "mean_absolute_difference_in_changes_between_members_as_percent_of_their_mean_size": null}, "PBEsol against r²SCAN": {"on_each_member's_sign": {"agree": 2, "disagree": 0}, "on_each_pair's_order": {"agree": 0, "disagree": 0, "too_close_to_tell": 1}, "mean_difference": -0.04, "mean_absolute_difference_as_percent_of_the_mean_size": 4.9, "mean_absolute_difference_in_changes_between_members_as_percent_of_their_mean_size": null}}}, {"quantity": "N 1s binding energy from the clean face's vacuum level, in eV", "methods_and_checks": ["Plane-wave PAW DFT in VASP 6.6.1, as the difference of total energies with and without a core hole, corrected on a surface for the hole's periodic images. Each functional takes the same structure, which r²SCAN+rVV10 in our DFT code relaxed, mostly from a learned potential's proposal. Each element's binding energies are tied to one measured line, so the functionals' agreement on their size shows little, and it's their changes between members that test them. The runs have a frozen core, and on our test molecules r²SCAN's 2p shifts of Al, Si, P and S were on average 6 to 7% larger than all-electron PySCF's, by up to 0.6 eV, and some metals' were off by as large a share or more. A small shift whose initial- and final-state parts nearly cancel can be off by a larger one. A member with unlike atoms of an element gives the sort that its note names. Unless the quantity names an element, that atom can be of another element from one member to the next, as the one that binds comes first. Outside metals each face has its own zero, its vacuum level, so a change of binding energy between faces includes that of their potentials, and spectra wouldn't show it as it stands. Members can differ in their site and coverage, and their own records have the known errors."], "members": [{"member": "amorphous Al₂O₃ with 7.2 OH per nm²", "note": "1s of N in Zr(NEtMe)4, bonded to 2 C and Zr, and to Al of the surface; its sort is unchecked against measurements", "r²SCAN": 403.34, "HSE06": 403.46, "PBEsol": 403.46}, {"member": "amorphous SiO₂ with 4.1 OH per nm²", "note": "1s of N in Zr(NEtMe)4 (which has no bond to the surface), bonded to 2 C and Zr; its own record has a doubt; its sort is unchecked against measurements", "r²SCAN": 403.38, "HSE06": 403.44, "PBEsol": 403.53}], "agreement": {"margin": 0.1, "all methods": {"on_each_member's_sign": {"agree": 2, "disagree": 0}, "on_each_pair's_order": {"agree": 0, "disagree": 0, "too_close_to_tell": 1}}, "HSE06 against r²SCAN": {"on_each_member's_sign": {"agree": 2, "disagree": 0}, "on_each_pair's_order": {"agree": 0, "disagree": 0, "too_close_to_tell": 1}, "mean_difference": 0.09, "mean_absolute_difference_as_percent_of_the_mean_size": 0.0, "mean_absolute_difference_in_changes_between_members_as_percent_of_their_mean_size": null}, "PBEsol against r²SCAN": {"on_each_member's_sign": {"agree": 2, "disagree": 0}, "on_each_pair's_order": {"agree": 0, "disagree": 0, "too_close_to_tell": 1}, "mean_difference": 0.135, "mean_absolute_difference_as_percent_of_the_mean_size": 0.0, "mean_absolute_difference_in_changes_between_members_as_percent_of_their_mean_size": null}}}, {"quantity": "shift from free Zr(NEtMe)4's N bonded to 2 C and Zr, in eV", "methods_and_checks": ["Plane-wave PAW DFT in VASP 6.6.1, as the difference of total energies with and without a core hole, corrected on a surface for the hole's periodic images. Each functional takes the same structure, which r²SCAN+rVV10 in our DFT code relaxed, mostly from a learned potential's proposal. Each element's binding energies are tied to one measured line, so the functionals' agreement on their size shows little, and it's their changes between members that test them. The runs have a frozen core, and on our test molecules r²SCAN's 2p shifts of Al, Si, P and S were on average 6 to 7% larger than all-electron PySCF's, by up to 0.6 eV, and some metals' were off by as large a share or more. A small shift whose initial- and final-state parts nearly cancel can be off by a larger one. A member with unlike atoms of an element gives the sort that its note names. Unless the quantity names an element, that atom can be of another element from one member to the next, as the one that binds comes first. Outside metals each face has its own zero, its vacuum level, so a change of binding energy between faces includes that of their potentials, and spectra wouldn't show it as it stands. Members can differ in their site and coverage, and their own records have the known errors."], "members": [{"member": "amorphous Al₂O₃ with 7.2 OH per nm²", "note": "1s of N in Zr(NEtMe)4, bonded to 2 C and Zr, and to Al of the surface; counted from free Zr(NEtMe)4's N bonded to 2 C and Zr; its sort is unchecked against measurements", "r²SCAN": 0.68, "HSE06": 0.78, "PBEsol": 0.62}, {"member": "amorphous SiO₂ with 4.1 OH per nm²", "note": "1s of N in Zr(NEtMe)4 (which has no bond to the surface), bonded to 2 C and Zr; counted from free Zr(NEtMe)4's N bonded to 2 C and Zr; its own record has a doubt; its sort is unchecked against measurements", "r²SCAN": 0.73, "HSE06": 0.77, "PBEsol": 0.7}], "agreement": {"margin": 0.1, "all methods": {"on_each_member's_sign": {"agree": 2, "disagree": 0}, "on_each_pair's_order": {"agree": 0, "disagree": 0, "too_close_to_tell": 1}}, "HSE06 against r²SCAN": {"on_each_member's_sign": {"agree": 2, "disagree": 0}, "on_each_pair's_order": {"agree": 0, "disagree": 0, "too_close_to_tell": 1}, "mean_difference": 0.07, "mean_absolute_difference_as_percent_of_the_mean_size": 9.9, "mean_absolute_difference_in_changes_between_members_as_percent_of_their_mean_size": null}, "PBEsol against r²SCAN": {"on_each_member's_sign": {"agree": 2, "disagree": 0}, "on_each_pair's_order": {"agree": 0, "disagree": 0, "too_close_to_tell": 1}, "mean_difference": -0.045, "mean_absolute_difference_as_percent_of_the_mean_size": 6.4, "mean_absolute_difference_in_changes_between_members_as_percent_of_their_mean_size": null}}}, {"quantity": "C 1s binding energy from the clean face's vacuum level, in eV", "methods_and_checks": ["Plane-wave PAW DFT in VASP 6.6.1, as the difference of total energies with and without a core hole, corrected on a surface for the hole's periodic images. Each functional takes the same structure, which r²SCAN+rVV10 in our DFT code relaxed, mostly from a learned potential's proposal. Each element's binding energies are tied to one measured line, so the functionals' agreement on their size shows little, and it's their changes between members that test them. The runs have a frozen core, and on our test molecules r²SCAN's 2p shifts of Al, Si, P and S were on average 6 to 7% larger than all-electron PySCF's, by up to 0.6 eV, and some metals' were off by as large a share or more. A small shift whose initial- and final-state parts nearly cancel can be off by a larger one. A member with unlike atoms of an element gives the sort that its note names. Unless the quantity names an element, that atom can be of another element from one member to the next, as the one that binds comes first. Outside metals each face has its own zero, its vacuum level, so a change of binding energy between faces includes that of their potentials, and spectra wouldn't show it as it stands. Members can differ in their site and coverage, and their own records have the known errors."], "members": [{"member": "amorphous Al₂O₃ with 7.2 OH per nm²", "note": "1s of C in Zr(NEtMe)4, bonded to 3 H and N; its sort is unchecked against measurements", "r²SCAN": 290.5, "HSE06": 290.56, "PBEsol": 290.44}, {"member": "amorphous SiO₂ with 4.1 OH per nm²", "note": "1s of C in Zr(NEtMe)4 (which has no bond to the surface), bonded to 2 H, N and C; its own record has a doubt; its sort is unchecked against measurements", "r²SCAN": 290.92, "HSE06": 290.96, "PBEsol": 290.87}]}, {"quantity": "shift from free Zr(NEtMe)4's C bonded to 3 H and N, in eV", "methods_and_checks": ["Plane-wave PAW DFT in VASP 6.6.1, as the difference of total energies with and without a core hole, corrected on a surface for the hole's periodic images. Each functional takes the same structure, which r²SCAN+rVV10 in our DFT code relaxed, mostly from a learned potential's proposal. Each element's binding energies are tied to one measured line, so the functionals' agreement on their size shows little, and it's their changes between members that test them. The runs have a frozen core, and on our test molecules r²SCAN's 2p shifts of Al, Si, P and S were on average 6 to 7% larger than all-electron PySCF's, by up to 0.6 eV, and some metals' were off by as large a share or more. A small shift whose initial- and final-state parts nearly cancel can be off by a larger one. A member with unlike atoms of an element gives the sort that its note names. Unless the quantity names an element, that atom can be of another element from one member to the next, as the one that binds comes first. Outside metals each face has its own zero, its vacuum level, so a change of binding energy between faces includes that of their potentials, and spectra wouldn't show it as it stands. Members can differ in their site and coverage, and their own records have the known errors."], "members": [{"member": "amorphous Al₂O₃ with 7.2 OH per nm²", "note": "1s of C in Zr(NEtMe)4, bonded to 3 H and N; counted from free Zr(NEtMe)4's C bonded to 3 H and N (the mean of 4 such atoms, at 290.77 eV in r²SCAN, which lie from 290.72 to 290.89); its sort is unchecked against measurements", "r²SCAN": -0.27, "HSE06": -0.24, "PBEsol": -0.31}, {"member": "amorphous SiO₂ with 4.1 OH per nm²", "note": "1s of C in Zr(NEtMe)4 (which has no bond to the surface), bonded to 3 H and N; counted from free Zr(NEtMe)4's C bonded to 3 H and N (the mean of 4 such atoms, at 290.77 eV in r²SCAN, which lie from 290.72 to 290.89); its own record has a doubt; its sort is unchecked against measurements", "r²SCAN": 0.26, "HSE06": 0.26, "PBEsol": 0.22}], "agreement": {"margin": 0.1, "all methods": {"on_each_member's_sign": {"agree": 2, "disagree": 0}, "on_each_pair's_order": {"agree": 1, "disagree": 0}}, "HSE06 against r²SCAN": {"on_each_member's_sign": {"agree": 2, "disagree": 0}, "on_each_pair's_order": {"agree": 1, "disagree": 0}, "mean_difference": 0.015, "mean_absolute_difference_as_percent_of_the_mean_size": 5.7, "mean_absolute_difference_in_changes_between_members_as_percent_of_their_mean_size": 5.7}, "PBEsol against r²SCAN": {"on_each_member's_sign": {"agree": 2, "disagree": 0}, "on_each_pair's_order": {"agree": 1, "disagree": 0}, "mean_difference": -0.04, "mean_absolute_difference_as_percent_of_the_mean_size": 15.1, "mean_absolute_difference_in_changes_between_members_as_percent_of_their_mean_size": 0.0}}}, {"quantity": "shift from free Zr(NEtMe)4's C bonded to 2 H, N and C, in eV", "methods_and_checks": ["Plane-wave PAW DFT in VASP 6.6.1, as the difference of total energies with and without a core hole, corrected on a surface for the hole's periodic images. Each functional takes the same structure, which r²SCAN+rVV10 in our DFT code relaxed, mostly from a learned potential's proposal. Each element's binding energies are tied to one measured line, so the functionals' agreement on their size shows little, and it's their changes between members that test them. The runs have a frozen core, and on our test molecules r²SCAN's 2p shifts of Al, Si, P and S were on average 6 to 7% larger than all-electron PySCF's, by up to 0.6 eV, and some metals' were off by as large a share or more. A small shift whose initial- and final-state parts nearly cancel can be off by a larger one. A member with unlike atoms of an element gives the sort that its note names. Unless the quantity names an element, that atom can be of another element from one member to the next, as the one that binds comes first. Outside metals each face has its own zero, its vacuum level, so a change of binding energy between faces includes that of their potentials, and spectra wouldn't show it as it stands. Members can differ in their site and coverage, and their own records have the known errors."], "members": [{"member": "amorphous Al₂O₃ with 7.2 OH per nm²", "note": "1s of C in Zr(NEtMe)4, bonded to 2 H, N and C; counted from free Zr(NEtMe)4's C bonded to 2 H, N and C; its sort is unchecked against measurements", "r²SCAN": -0.05, "HSE06": -0.04, "PBEsol": -0.09}, {"member": "amorphous SiO₂ with 4.1 OH per nm²", "note": "1s of C in Zr(NEtMe)4 (which has no bond to the surface), bonded to 2 H, N and C; counted from free Zr(NEtMe)4's C bonded to 2 H, N and C; its own record has a doubt; its sort is unchecked against measurements", "r²SCAN": 0.14, "HSE06": 0.14, "PBEsol": 0.08}], "agreement": {"margin": 0.1, "all methods": {"on_each_member's_sign": {"agree": 0, "disagree": 0, "too_close_to_tell": 2}, "on_each_pair's_order": {"agree": 1, "disagree": 0}}, "HSE06 against r²SCAN": {"on_each_member's_sign": {"agree": 1, "disagree": 0, "too_close_to_tell": 1}, "on_each_pair's_order": {"agree": 1, "disagree": 0}, "mean_difference": 0.005, "mean_absolute_difference_as_percent_of_the_mean_size": null, "mean_absolute_difference_in_changes_between_members_as_percent_of_their_mean_size": 5.3}, "PBEsol against r²SCAN": {"on_each_member's_sign": {"agree": 0, "disagree": 0, "too_close_to_tell": 2}, "on_each_pair's_order": {"agree": 1, "disagree": 0}, "mean_difference": -0.05, "mean_absolute_difference_as_percent_of_the_mean_size": null, "mean_absolute_difference_in_changes_between_members_as_percent_of_their_mean_size": 10.5}}}, {"quantity": "shift from free Zr(NEtMe)4's C bonded to 3 H and C, in eV", "methods_and_checks": ["Plane-wave PAW DFT in VASP 6.6.1, as the difference of total energies with and without a core hole, corrected on a surface for the hole's periodic images. Each functional takes the same structure, which r²SCAN+rVV10 in our DFT code relaxed, mostly from a learned potential's proposal. Each element's binding energies are tied to one measured line, so the functionals' agreement on their size shows little, and it's their changes between members that test them. The runs have a frozen core, and on our test molecules r²SCAN's 2p shifts of Al, Si, P and S were on average 6 to 7% larger than all-electron PySCF's, by up to 0.6 eV, and some metals' were off by as large a share or more. A small shift whose initial- and final-state parts nearly cancel can be off by a larger one. A member with unlike atoms of an element gives the sort that its note names. Unless the quantity names an element, that atom can be of another element from one member to the next, as the one that binds comes first. Outside metals each face has its own zero, its vacuum level, so a change of binding energy between faces includes that of their potentials, and spectra wouldn't show it as it stands. Members can differ in their site and coverage, and their own records have the known errors."], "members": [{"member": "amorphous Al₂O₃ with 7.2 OH per nm²", "note": "1s of C in Zr(NEtMe)4, bonded to 3 H and C; the mean of 1 at -0.39 and 3 at 0.10 in r²SCAN; counted from free Zr(NEtMe)4's C bonded to 3 H and C; its sort is unchecked against measurements", "r²SCAN": -0.02, "HSE06": -0.01, "PBEsol": -0.01}, {"member": "amorphous SiO₂ with 4.1 OH per nm²", "note": "1s of C in Zr(NEtMe)4 (which has no bond to the surface), bonded to 3 H and C; the mean of 2 at 0.02 and 2 at 0.53 in r²SCAN; counted from free Zr(NEtMe)4's C bonded to 3 H and C; its own record has a doubt; its sort is unchecked against measurements", "r²SCAN": 0.28, "HSE06": 0.29, "PBEsol": 0.27}], "agreement": {"margin": 0.1, "all methods": {"on_each_member's_sign": {"agree": 1, "disagree": 0, "too_close_to_tell": 1}, "on_each_pair's_order": {"agree": 1, "disagree": 0}}, "HSE06 against r²SCAN": {"on_each_member's_sign": {"agree": 1, "disagree": 0, "too_close_to_tell": 1}, "on_each_pair's_order": {"agree": 1, "disagree": 0}, "mean_difference": 0.01, "mean_absolute_difference_as_percent_of_the_mean_size": 6.7, "mean_absolute_difference_in_changes_between_members_as_percent_of_their_mean_size": 0.0}, "PBEsol against r²SCAN": {"on_each_member's_sign": {"agree": 1, "disagree": 0, "too_close_to_tell": 1}, "on_each_pair's_order": {"agree": 1, "disagree": 0}, "mean_difference": 0.0, "mean_absolute_difference_as_percent_of_the_mean_size": 6.7, "mean_absolute_difference_in_changes_between_members_as_percent_of_their_mean_size": 6.7}}}]}